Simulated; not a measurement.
{"formula": "La2ReO5", "space_group": "I4/m", "property": "band gap", "method": {"name": "HSE06, without phonons or spin–orbit coupling, but for the values that name the coupling", "program": "dft", "known_error": "In our tests on 25 oxides of early transition metals to which it gave 2 to 4 eV, HSE06 missed the measured gap, mostly an edge of absorption, by 0.4 eV on average, and was usually too wide."}, "notes": ["HSE06's band edges were sought on its k-mesh, at points where the ground state's bands lie at or near their edges, and where its own levels pointed to a narrower gap. So a place that symmetry doesn't fix is usually taken from those bands, and is only rough.", "The change that spin–orbit coupling makes to the gap is from HSE06 made self-consistent with it.", "Coordinates of k are in the reciprocal axes of the conventional cell."], "values": {"band_gap_eV": 2.13, "gap_type": "indirect, but nearly direct", "valence_top_at": "near k = (0.5, 0.5, 0.42)", "conduction_bottom_at": "zone-boundary point k = (0.5, 0.5, 0.5)", "least_direct_gap_eV": 2.15, "least_direct_gap_at": "near k = (0.49, 0.49, 0.46)", "band_gap_with_spin_orbit_eV": 1.99, "least_direct_gap_with_spin_orbit_eV": 2.0}, "structure": {"cell": {"a": 8.943, "c": 6.032}, "sites": [["La", "8h", 0.106, 0.3181, 0], ["Re", "4e", 0, 0, 0.314], ["O", "4d", 0, 0.5, 0.25], ["O", "16i", 0.0947, 0.8134, 0.242]], "relaxed_in": "r²SCAN", "starting_structure": "a calculated one from the Materials Project"}, "ground_state": {"method": "r²SCAN", "program": "dft", "energy_above_hull_meV_per_atom": 0, "band_gap_eV": 1.3, "band_gap_with_spin_orbit_eV": 1.16, "magnetic_order": "none"}, "notes_on_the_results": {"notes": ["At their nearest, the two edges' k-points lie 0.08 Å⁻¹ apart."]}, "run_times": {"this_property": ["HSE06 single point with band energies, 2 runs (16 atoms): 19 s (3×3×3 k-mesh, bands at 4 k-points) and 42 s (81 k-points, bands at 7 k-points) on 16 vCPUs (AMD EPYC).", "HSE06+SOC single point with band energies (16 atoms, 3×3×3 k-mesh, bands at 4 k-points): 2.7 min on 16 vCPUs (AMD EPYC).", "Together these used 60 vCPU-minutes."]}}